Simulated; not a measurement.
{"material": "amorphous SiO₂/largely crystalline HfO₂ with an oxide layer of 75% Ta and 25% Y", "family": "dipole layers between amorphous silica and largely crystalline hafnia", "design": {"dopant": "Ta", "codopant": "Y", "share": 25}, "added_cations_1e14_per_cm2": {"Ta": 5.44, "Y": 1.81}, "method": "Learned potentials made this structure. NEP89 quenched the two films, and PET-MAD relaxed them, and then, with every mass set to 25 u, melted the middle of the stack at 5000 K, held it at 3200 K for 4.5 ps, cooled it to 1400 K in 9 ps and then to 100 K, and relaxed it. r²SCAN at 500 eV (PAW, Γ point, dipole correction) then relaxed it for up to 12 steps, towards 0.12 eV/Å. Atoms tagged 0 stayed where the potentials put them, and those tagged 2 moved as one body. The undoped stacks' and crystalline oxides' values were calculated beforehand in the DFT code, with the same PAW files. A threshold shift is the vacuum step of a blank, which is the same stack with a layer of HfO₂, less this stack's.", "check_against_measurements": "This method missed its check: for six elements, differences between mean shifts were 0.32 V off, where 0.25 was allowed and predicting no change gives 0.44. That supports a large change's direction, and not its size. The other quantities are unchecked. Measured with Y alone, in other stacks: −0.14 V for 0.1 nm of its oxide, and −0.22 V for 0.7 nm (Zheng et al., IEEE Transactions on Electron Devices, 2022).", "limits": "There is no silicon channel, gate metal or fixed charge, and the layer was put at the interface by hand. The potentials have no explicit long-range electrostatics. PET-MAD's energies favour large dipoles more than r²SCAN's do, so it probably exaggerates differences between layers. The slab's free faces can set its gap. The melt's height is fixed by an assumed volume for each oxide, which the added thickness mostly repeats.", "note": "This is one small glass. Its step scatters from glass to glass by 0.6 to 1.2 V, depending on the layer, so only the mean of many is a prediction. A state's shares are as the DFT code divides it among the atoms, and another division would give other shares.", "zero_of_the_shifts": "The blank only adds HfO₂ to HfO₂, which should shift nothing, yet its vacuum step lies 0.26 ± 0.05 V from that of the stack with no layer, for an unknown cause. So the zero of these shifts is unsure by about that much, and those from the blank were mostly more negative than the measured ones. This layer's mean shift is negative from the blank and positive from the stack with no layer, so the calculation doesn't show which way it moves a threshold.", "threshold_shift_of_all_cells_V": {"mean": -0.207, "standard_error": 0.069, "cells": 126, "mean_from_the_stack_with_no_layer": 0.056}, "r2SCAN": {"vacuum_step_hafnia_less_silica_eV": -1.932, "slab_gap_eV": 3.879, "highest_filled_state_shares": {"Si": 0.01, "O": 0.95, "Hf": 0.02, "Ta": 0.01, "Y": 0.01}, "lowest_empty_state_shares": {"Si": 0.03, "O": 0.33, "Hf": 0.01, "Ta": 0.62, "Y": 0.01}, "threshold_shift_V": 0.066, "largest_force_left_eV_per_angstrom": 0.042, "dopants": {"Ta": {"effective_coordination_number": 5.1, "oxygen_bond_angstrom": 1.936, "share_of_its_oxygens_on_Si": 0.47, "share_of_its_oxygens_on_Hf": 0.43}, "Y": {"effective_coordination_number": 4.77, "oxygen_bond_angstrom": 2.284, "share_of_its_oxygens_on_Si": 0.55, "share_of_its_oxygens_on_Hf": 0.45}}, "Si_O_Si_bridges": 39, "oxygens_on_one_Si": 18, "O_O_bonds": 0}, "structure_from_the_learned_potentials": {"cell_angstrom": [10.5, 10.5, 30.0], "elements": "Si O O O O Si O Si O O O O O O O O Si O O O O Si Si O Si Si Si Si O O O O O O O O O Si O O O Si Si O O O Si O Si Si Si Si O O Si O O O O O O O Si Si O O Si Si O Si O O O O O O O Hf O O O O O O Hf Hf Hf Hf Hf Hf Hf O O Hf Hf Hf Hf Hf Hf Hf Hf Hf Hf O O O O O Hf O O O Hf O O Hf O O O O O O O O O O O O O Hf O O Hf O O O O O Hf O O O O O O Ta Ta O O O Ta O O O O O Y O O O Y O Ta O O Ta Ta O O O", "tags": "00000110011001011111111110001000100000011011111001110100100101001111111022111212111212111222212111111221221221112122111222122212221122221112211211111111111111111111111111", "positions_angstrom": [[9.438, 1.567, 7.597], [3.667, 6.087, 7.756], [10.252, 8.343, 5.976], [7.912, 2.169, 7.75], [0.241, 3.894, 8.878], [2.325, 6.695, 14.049], [0.174, 0.81, 18.312], [0.986, 3.529, 7.504], [6.335, 0.138, 7.511], [7.442, 5.642, 11.345], [6.185, 3.384, 11.486], [3.45, 8.221, 9.279], [4.907, 9.695, 5.619], [3.991, 1.974, 11.574], [9.073, 8.654, 8.476], [1.52, 5.592, 13.182], [10.143, 7.461, 15.144], [6.378, 0.884, 11.896], [10.407, 5.004, 11.266], [2.547, 0.05, 12.729], [2.78, 8.018, 13.267], [6.33, 6.798, 11.008], [6.405, 10.325, 13.13], [10.03, 0.088, 11.124], [9.755, 4.756, 9.792], [6.342, 1.71, 7.866], [2.511, 9.424, 8.689], [1.383, 8.343, 6.18], [0.024, 3.534, 14.358], [2.467, 2.821, 7.627], [5.47, 8.047, 7.56], [5.261, 2.635, 7.05], [8.542, 3.79, 12.787], [9.355, 0.16, 6.816], [1.267, 4.969, 6.83], [10.402, 2.577, 6.741], [9.43, 6.233, 9.216], [3.481, 10.419, 6.031], [10.253, 1.352, 8.991], [1.8, 10.313, 9.797], [5.256, 6.451, 9.805], [2.72, 5.62, 6.51], [0.073, 0.33, 16.704], [8.505, 3.736, 10.101], [5.796, 1.796, 9.441], [4.97, 9.59, 13.061], [1.372, 2.822, 15.006], [7.583, 8.795, 6.231], [6.082, 9.27, 6.696], [5.54, 1.963, 11.036], [3.446, 9.482, 13.542], [8.891, 7.704, 9.8], [2.229, 6.995, 5.746], [9.418, 0.678, 13.533], [9.071, 9.065, 6.887], [2.196, 9.582, 5.461], [8.954, 0.188, 16.414], [1.453, 8.596, 7.786], [3.56, 4.339, 5.843], [7.3, 7.843, 10.19], [3.37, 10.364, 7.671], [9.652, 8.087, 11.179], [4.518, 7.212, 8.568], [3.714, 2.834, 6.53], [7.576, 9.271, 12.698], [5.679, 6.974, 12.465], [0.612, 0.827, 10.246], [7.632, 4.063, 11.436], [0.546, 1.664, 15.822], [2.574, 1.62, 12.302], [7.547, 8.792, 18.458], [3.457, 1.497, 5.6], [0.259, 9.755, 22.513], [3.763, 1.981, 22.721], [2.108, 5.77, 20.377], [0.034, 8.495, 18.787], [4.718, 0.615, 19.89], [7.262, 0.509, 24.101], [3.83, 7.715, 19.582], [7.258, 9.755, 22.514], [5.02, 9.103, 17.566], [5.329, 5.851, 20.316], [2.065, 3.298, 20.89], [5.51, 6.916, 24.532], [5.679, 7.411, 18.849], [3.761, 0.507, 24.1], [9.065, 2.166, 18.988], [7.487, 9.923, 20.389], [1.854, 7.391, 19.083], [2.01, 8.346, 22.997], [9.011, 3.099, 23.017], [9.009, 4.473, 24.486], [2.012, 1.659, 24.537], [6.981, 4.704, 20.456], [5.511, 8.346, 22.997], [0.31, 9.871, 20.327], [2.04, 1.909, 19.11], [5.435, 1.899, 18.61], [6.882, 9.864, 16.523], [3.762, 4.55, 20.285], [3.665, 9.578, 20.419], [7.26, 5.765, 24.111], [3.76, 5.766, 24.111], [5.767, 8.76, 20.7], [9.01, 6.915, 24.532], [5.509, 9.72, 24.464], [5.921, 1.085, 16.925], [2.008, 4.473, 24.486], [5.511, 3.098, 23.018], [2.314, 9.488, 18.813], [1.923, 0.634, 20.61], [7.521, 6.495, 19.51], [0.26, 5.765, 24.11], [9.399, 7.77, 16.52], [3.758, 4.506, 22.532], [0.261, 0.509, 24.1], [5.509, 3.349, 20.919], [3.592, 6.126, 14.932], [8.991, 8.683, 20.854], [0.259, 4.507, 22.53], [5.51, 4.474, 24.485], [7.261, 4.508, 22.531], [1.797, 8.472, 20.959], [0.261, 1.984, 22.721], [9.013, 9.718, 24.465], [2.009, 6.915, 24.53], [6.584, 3.773, 18.62], [3.76, 7.229, 22.715], [0.259, 7.229, 22.713], [9.011, 8.344, 22.997], [7.258, 1.16, 19.275], [8.88, 3.592, 20.567], [2.012, 3.098, 23.017], [9.011, 1.658, 24.539], [7.26, 7.228, 22.714], [7.262, 1.983, 22.722], [0.418, 3.204, 18.959], [3.717, 3.02, 18.943], [0.422, 4.619, 20.412], [5.513, 1.658, 24.539], [2.011, 9.72, 24.465], [8.926, 5.565, 17.487], [6.172, 6.186, 17.186], [3.756, 9.754, 22.512], [8.48, 2.898, 17.107], [10.181, 4.934, 13.118], [9.055, 7.262, 18.482], [9.412, 6.249, 14.223], [9.29, 0.705, 20.483], [6.583, 8.38, 15.332], [9.42, 9.563, 12.588], [2.288, 2.409, 13.72], [1.162, 9.707, 16.414], [3.081, 0.981, 17.525], [10.038, 6.282, 19.831], [2.114, 3.886, 15.97], [5.899, 6.555, 14.575], [1.39, 1.911, 11.214], [7.036, 4.519, 15.217], [6.813, 0.529, 14.544], [8.519, 2.024, 14.871], [3.708, 5.332, 18.163], [2.588, 5.649, 16.769], [2.814, 7.621, 17.158], [3.511, 9.742, 15.131], [7.39, 4.653, 17.027], [3.121, 9.64, 16.994], [1.1, 5.876, 17.822], [10.237, 8.631, 14.04], [1.209, 6.912, 15.27]]}, "structure_after_r2SCAN": {"cell_angstrom": [10.5, 10.5, 30.0], "elements": "Si O O O O Si O Si O O O O O O O O Si O O O O Si Si O Si Si Si Si O O O O O O O O O Si O O O Si Si O O O Si O Si Si Si Si O O Si O O O O O O O Si Si O O Si Si O Si O O O O O O O Hf O O O O O O Hf Hf Hf Hf Hf Hf Hf O O Hf Hf Hf Hf Hf Hf Hf Hf Hf Hf O O O O O Hf O O O Hf O O Hf O O O O O O O O O O O O O Hf O O Hf O O O O O Hf O O O O O O Ta Ta O O O Ta O O O O O Y O O O Y O Ta O O Ta Ta O O O", "tags": "00000110011001011111111110001000100000011011111001110100100101001111111022111212111212111222212111111221221221112122111222122212221122221112211211111111111111111111111111", "positions_angstrom": [[9.438, 1.567, 7.597], [3.667, 6.087, 7.756], [10.252, 8.343, 5.976], [7.912, 2.169, 7.75], [0.241, 3.894, 8.878], [2.41, 6.598, 13.841], [0.227, 0.665, 18.121], [0.986, 3.529, 7.504], [6.335, 0.138, 7.511], [7.406, 5.633, 11.468], [6.191, 3.36, 11.498], [3.45, 8.221, 9.279], [4.907, 9.695, 5.619], [4.043, 1.885, 11.518], [9.073, 8.654, 8.476], [1.615, 5.46, 13.02], [10.255, 7.399, 14.969], [6.498, 0.856, 11.775], [10.417, 4.97, 11.195], [2.526, -0.042, 12.567], [2.813, 7.918, 13.027], [6.327, 6.784, 10.976], [6.446, 10.266, 12.978], [10.034, 0.093, 11.083], [9.731, 4.752, 9.746], [6.342, 1.71, 7.866], [2.511, 9.424, 8.689], [1.383, 8.343, 6.18], [0.12, 3.45, 14.255], [2.467, 2.821, 7.627], [5.47, 8.047, 7.56], [5.261, 2.635, 7.05], [8.607, 3.691, 12.705], [9.355, 0.16, 6.816], [1.267, 4.969, 6.83], [10.402, 2.577, 6.741], [9.43, 6.233, 9.216], [3.481, 10.419, 6.031], [10.253, 1.352, 8.991], [1.811, 10.32, 9.79], [5.285, 6.416, 9.76], [2.72, 5.62, 6.51], [0.111, 0.235, 16.493], [8.437, 3.795, 10.037], [5.801, 1.812, 9.415], [4.986, 9.603, 12.816], [1.461, 2.732, 14.895], [7.583, 8.795, 6.231], [6.082, 9.27, 6.696], [5.586, 1.938, 11.002], [3.478, 9.384, 13.309], [8.91, 7.696, 9.779], [2.229, 6.995, 5.746], [9.454, 0.627, 13.497], [9.071, 9.065, 6.887], [2.196, 9.582, 5.461], [8.986, 0.14, 16.271], [1.453, 8.596, 7.786], [3.56, 4.339, 5.843], [7.328, 7.796, 10.177], [3.37, 10.364, 7.671], [9.706, 8.068, 11.131], [4.518, 7.212, 8.568], [3.714, 2.834, 6.53], [7.628, 9.204, 12.617], [5.596, 7.035, 12.372], [0.627, 0.833, 10.224], [7.632, 4.053, 11.424], [0.665, 1.598, 15.737], [2.615, 1.542, 12.208], [7.57, 8.707, 18.19], [3.457, 1.497, 5.6], [0.269, 9.641, 22.202], [3.773, 1.867, 22.41], [2.126, 5.662, 20.124], [0.08, 8.378, 18.524], [4.777, 0.548, 19.656], [7.272, 0.395, 23.79], [3.837, 7.612, 19.368], [7.268, 9.641, 22.203], [5.034, 9.03, 17.379], [5.366, 5.762, 20.123], [2.083, 3.191, 20.586], [5.52, 6.802, 24.221], [5.645, 7.278, 18.58], [3.771, 0.393, 23.789], [9.105, 2.024, 18.716], [7.492, 9.828, 20.085], [1.886, 7.287, 18.834], [2.02, 8.232, 22.686], [9.021, 2.985, 22.706], [9.019, 4.359, 24.175], [2.022, 1.545, 24.226], [7.009, 4.609, 20.166], [5.521, 8.232, 22.686], [0.348, 9.785, 20.025], [2.066, 1.844, 18.845], [5.444, 1.853, 18.371], [6.894, 9.841, 16.314], [3.794, 4.481, 20.018], [3.703, 9.508, 20.121], [7.27, 5.651, 23.8], [3.77, 5.652, 23.8], [5.783, 8.65, 20.406], [9.02, 6.8, 24.221], [5.519, 9.606, 24.153], [5.896, 1.044, 16.688], [2.018, 4.359, 24.175], [5.521, 2.984, 22.707], [2.334, 9.376, 18.55], [1.975, 0.538, 20.32], [7.512, 6.38, 19.211], [0.27, 5.651, 23.799], [9.462, 7.711, 16.313], [3.768, 4.392, 22.221], [0.271, 0.395, 23.789], [5.534, 3.236, 20.605], [3.682, 6.047, 14.721], [8.991, 8.56, 20.525], [0.269, 4.393, 22.219], [5.52, 4.36, 24.174], [7.271, 4.393, 22.22], [1.805, 8.38, 20.669], [0.271, 1.87, 22.41], [9.023, 9.604, 24.154], [2.019, 6.801, 24.219], [6.573, 3.716, 18.332], [3.77, 7.115, 22.404], [0.269, 7.114, 22.402], [9.021, 8.23, 22.686], [7.284, 1.066, 18.969], [8.899, 3.472, 20.27], [2.022, 2.984, 22.706], [9.021, 1.544, 24.228], [7.27, 7.114, 22.403], [7.272, 1.869, 22.412], [0.43, 3.096, 18.661], [3.722, 2.979, 18.641], [0.437, 4.518, 20.097], [5.523, 1.544, 24.228], [2.021, 9.606, 24.154], [8.984, 5.493, 17.232], [6.236, 6.124, 16.862], [3.766, 9.64, 22.201], [8.504, 2.827, 16.87], [10.263, 4.853, 13.028], [9.063, 7.196, 18.239], [9.482, 6.2, 14.079], [9.291, 0.587, 20.226], [6.587, 8.364, 15.13], [9.47, 9.532, 12.524], [2.393, 2.297, 13.641], [1.19, 9.608, 16.176], [3.113, 0.889, 17.287], [10.037, 6.171, 19.563], [2.263, 3.792, 15.816], [5.989, 6.494, 14.409], [1.413, 1.923, 11.171], [7.108, 4.37, 14.982], [6.821, 0.489, 14.386], [8.456, 2.061, 14.67], [3.892, 5.352, 17.95], [2.715, 5.57, 16.557], [2.866, 7.528, 16.93], [3.562, 9.596, 14.902], [7.445, 4.579, 16.787], [3.15, 9.56, 16.757], [1.218, 5.696, 17.615], [10.382, 8.583, 13.897], [1.304, 6.809, 15.082]]}, "run_times": ["melt and quench of 2 cells with the learned potential PET-MAD, 64 runs (170 atoms): 2,291 to 6,774 s each on 4 vCPUs (AMD EPYC, Intel Xeon).", "r²SCAN relaxation, 128 runs (170 atoms): 118 to 1,296 s each on 16 vCPUs (AMD EPYC, Intel Xeon).", "HSE06 single point, 4 runs (170 atoms): 442 to 1,157 s each on 16 vCPUs (AMD EPYC)."]}